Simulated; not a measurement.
{"subject": "Diffusion of one F adatom on monolayer 1T-HfS₂", "series": ["Adatoms on monolayer 1T-HfS₂, in which the adatom changes", "F adatoms on free-standing monolayers, in which the monolayer changes"], "substrate": "The cell has Hf₁₆S₃₂ and one adatom, in 14.53 × 14.53 Å at 60°, and is 18.4 Å high. The sheet is free-standing, with no atom held, and its unstrained r²SCAN+rVV10 lattice constant is 3.634 Å. The clean slab was relaxed in each semilocal method, also from one random shake, which found nothing lower by over 0.02 eV.", "method": {"r²SCAN+rVV10": "Plane-wave PAW in the DFT code, with a cutoff of 570 eV (the middle of a smooth one), 2 × 2 k-points centred on Γ, Gaussian smearing of 0.01 eV extrapolated to zero, and a dipole correction. Spin is collinear, with a free moment. Each site and saddle is converged to 0.03 eV/Å on DFT's own forces, and each saddle's DFT curvature along its path is negative or nearly zero, unless a doubt says otherwise. Forces had an SCF tolerance of 1e-6 eV an atom, which is looser than the default. Each energy had the default, and the program's search for lower electronic states.", "rev-vdW-DF2": "Converged in the same way at its own lattice constant (-0.1%), with a cutoff of 510 eV. Its points began at r²SCAN+rVV10's, and it had no search of its own for other sites or paths.", "PBEsol": "Converged in the same way at its own lattice constant (-1.0%), with a cutoff of 510 eV. Its points began at r²SCAN+rVV10's, and it had no search of its own for other sites or paths.", "HSE06+D3(BJ)": "Single points on r²SCAN+rVV10's structures, at 510 eV, with the search for lower electronic states. D3 has its published weights, under which its coefficients can jump along a path, so the barriers are HSE06's without it. Only each route's highest saddle was repeated.", "search": "The learned potential PET-MAD-S v1.6.0, corrected to this case's 20 r²SCAN+rVV10 points, proposed the structures. From 8 unlike places it found 3 sites and traced 2 paths between sites. Exchange with the surface's atoms isn't covered. Every energy here is DFT's, but which sites a saddle joins, and the stability of each point in other directions, rest on that corrected potential.", "left_out": "The energies have no zero-point or thermal part, and no spin–orbit coupling. The cell is neutral, and the surface has no defects but those named."}, "known_errors": ["Against 87 measured barriers on flat faces, mostly of metals, r²SCAN+rVV10's median error is 26% (0.08 eV), more often too high than too low, which misses our mark of 20%. Between cases that share an adatom or a substrate and differ by over 0.1 eV, it has the right order in 169 of 186 pairs, with a mean error of 47% of the mean difference. The measurements have errors too, and those of different laboratories sometimes differ severalfold. Only 9 of them aren't on metals (Ge(001), Si(001), TiO2(110), graphene), and there the median error is 31% (0.09 eV), or 26% in PBEsol.", "Against 26 measured adsorption energies of metal atoms, nearly all on metals, r²SCAN+rVV10's median error is 26% (0.53 eV; always guessing the measured median gives 15%), and it binds too strongly in 21. That misses our mark of 10%.", "A harder search from other starts, begun on another potential, was made for 10 random cases of this sort. It changed 1 of 8 barriers by over 0.03 eV (+0.03 eV), and 1 more had a value in only one of the searches. Rearranged structures are only met by chance, and it met one over 0.1 eV below the usual search's lowest in none of those cases. In one its lowest site was 0.4 eV (15%) higher.", "In 5 random cases on sheets, a wider cell changed barriers by a mean of 0.01 eV (2% of their mean size) and at most 0.02 eV, and adsorption energies by a mean of 0.03 eV (1% of their mean size) and at most 0.08 eV. In 1 case the larger cell gave no barrier."], "meanings": "An adsorption energy is from the clean slab and the free atom, and is negative where the atom binds. A barrier for hopping is the highest saddle on the lowest route that was found from the adatom's lowest site to a copy of it, less that site's energy. A structure counts as rearranged, and not as a site, if an atom of the slab has left its place, or if the adatom lies over 2 Å below where it would touch the slab from above (by covalent radii).", "doubts": ["Some of these results are doubtful; see the notes after them."], "energies_eV": {"barrier for hopping, in the easiest direction": {"r²SCAN+rVV10": 0.839, "rev-vdW-DF2": 0.8, "PBEsol": 0.805, "HSE06": 0.858}, "adsorption energy": {"r²SCAN+rVV10": -2.438, "rev-vdW-DF2": -2.93, "PBEsol": -3.093, "HSE06+D3(BJ)": -1.915}}, "agreement_between_methods": ["The barrier for hopping spans 0.058 eV among these 4 methods, or 7% of their mean size.", "The adsorption energy spans 1.178 eV among these 4 methods, or 45% of their mean size.", "They agree on the sign of each energy that more than one of them gives."], "rates_per_second": {"about": "At 25, 100, 250 and 400 °C, for crossing one copy of that saddle from the site that its barrier counts from, by transition-state theory with no tunnelling or recrossing. Every method takes r²SCAN+rVV10's prefactors, which treat the adatom alone, on a held slab, as a quantum harmonic oscillator. The prefactors haven't been checked against measurements, and an error of 0.1 eV in a barrier changes a rate 49-fold at 25 °C and 5.6-fold at 400 °C.", "hopping, in the easiest direction": {"prefactor": "5.2e12, 5.1e12, 5.0e12, 4.9e12 (from vibrations of 6.1, 6.1 and 16.8 THz at the site, and 9.6 and 13.5 THz across the saddle)", "r²SCAN+rVV10": "3.4e-2, 2.4e1, 4.1e4, 2.6e6", "rev-vdW-DF2": "1.6e-1, 8.0e1, 9.8e4, 5.0e6", "PBEsol": "1.3e-1, 6.8e1, 8.7e4, 4.6e6", "HSE06": "1.6e-2, 1.3e1, 2.7e4, 1.9e6", "fastest_over_slowest": "9.6, 6.1, 3.6, 2.7"}}, "routes_in_r²SCAN+rVV10": {"barrier for hopping, in the easiest direction": "Routes of this height span the whole plane. On the corrected potential one of them has 2 moves, of 2.5 and 2.4 Å, and advances by (-1.8, 3.2) Å."}, "sites_and_saddles_in_r²SCAN+rVV10": {"lowest site": {"nearest_neighbours_A": "1 Hf at 1.92", "height_over_the_clean_slab's_outermost_atom_A": 1.38, "most_displaced_atom_of_the_slab": "Hf, by 0.90 Å", "adatom's_Bader_charge_e": -0.68, "adatom's_Hirshfeld_moment_muB": 0.0, "atoms_around_the_adatom_A": "F 0.00 0.00 0.00; Hf 0.00 0.00 -1.92; S 2.14 1.23 -1.21; S 0.00 -2.47 -1.21; S -2.14 1.23 -1.21; S 0.00 1.89 -3.93; S -1.64 -0.95 -3.93; S 1.64 -0.95 -3.93"}, "saddle of the hop": {"energy_over_the_lowest_site_eV": 0.839, "place": "0.5 Å from the site above a chalcogen of the lower plane", "nearest_neighbours_A": "1 Hf at 2.02", "height_over_the_clean_slab's_outermost_atom_A": 0.61, "most_displaced_atom_of_the_slab": "Hf, by 0.67 Å", "adatom's_Bader_charge_e": -0.72, "adatom's_Hirshfeld_moment_muB": 0.03, "cell's_moment_muB": 0.49, "adatom's_rough_share_of_the_motion_along_the_path": 0.65, "atoms_around_the_adatom_A": "F 0.00 0.00 0.00; Hf -0.01 -1.46 -1.39; S 2.34 -0.66 -0.48; S -2.35 -0.65 -0.48; S -0.02 2.77 -0.46; Hf 1.80 1.50 -1.71; Hf -1.84 1.51 -1.73; S -0.01 0.42 -3.11; S -0.01 -3.79 -0.40"}, "other site 1": {"energy_over_the_lowest_site_eV": 0.462, "place": "the site above a chalcogen of the lower plane", "nearest_neighbours_A": "3 Hf at 2.25", "height_over_the_clean_slab's_outermost_atom_A": 0.11, "most_displaced_atom_of_the_slab": "S, by 0.47 Å", "adatom's_Bader_charge_e": -0.77, "adatom's_Hirshfeld_moment_muB": 0.0, "atoms_around_the_adatom_A": "F 0.00 0.00 0.00; Hf 1.71 0.98 -1.10; Hf 0.00 -1.97 -1.10; Hf -1.71 0.98 -1.10; S 0.00 2.53 0.06; S 2.20 -1.27 0.06; S -2.20 -1.27 0.06; S 0.00 0.00 -2.76"}}, "clean_surface": {"band_edges_on_a_Γ_centred_3x3_mesh_from_the_vacuum_eV": {"r²SCAN+rVV10": [-6.71, -5.08], "HSE06+D3(BJ)": [-7.02, -4.89]}, "the_same_at_the_k_points_of_the_adatom's_runs,_which_can_miss_the_edges": {"r²SCAN+rVV10": [-6.71, -5.08], "HSE06+D3(BJ)": [-7.02, -4.89]}}, "free_atom": {"moment_muB": {"r²SCAN+rVV10": 1.0, "rev-vdW-DF2": 1.0, "PBEsol": 1.0, "HSE06+D3(BJ)": 1.0}}, "notes_on_the_results": {"doubts": ["In r²SCAN+rVV10 the lowest site, saddle of the hop and other site 1 have partly filled or nearly touching levels, so the energy and moment there may depend on the cell and the k-mesh, and no polaron was sought.", "For the lowest site, the program warned in HSE06+D3(BJ) of excitonic instability.", "For the saddle of the hop, the program warned in HSE06+D3(BJ) that the state's uneven filling of the k-points may be an artefact of exact exchange.", "In HSE06+D3(BJ) the lowest site and saddle of the hop have partly filled or nearly touching levels, so the energy and moment there may depend on the cell and the k-mesh, and no polaron was sought."]}, "run_times": ["r²SCAN+rVV10 scan of a sheet's lattice constant in the DFT code (3 atoms): 15 s on 8 vCPUs (AMD EPYC).", "r²SCAN+rVV10 relaxation of a clean slab (48 atoms): 100 s on 16 vCPUs (AMD EPYC).", "search for sites and paths on the learned potential PET-MAD-S v1.6.0 (49 atoms): 82 s on 8 vCPUs (AMD EPYC).", "r²SCAN+rVV10 single points that steer the search in the DFT code, 4 runs (49 atoms): 90 to 244 s each on 16 vCPUs (AMD EPYC, Intel Xeon).", "search for sites and paths on the learned potential PET-MAD-S v1.6.0, corrected to the DFT points so far, 3 runs (49 atoms): 82 to 184 s each on 8 vCPUs (AMD EPYC).", "r²SCAN+rVV10 points that settle a minimum, and its search for lower states, in the DFT code, 3 runs (49 atoms): 282 to 718 s each on 16 vCPUs (AMD EPYC, Intel Xeon).", "r²SCAN+rVV10 points that settle a saddle, and its search for lower states, in the DFT code (49 atoms): 969 s on 16 vCPUs (AMD EPYC).", "r²SCAN+rVV10 single point of a clean slab, with the search for lower states, in the DFT code (48 atoms): 295 s on 16 vCPUs (Intel Xeon).", "r²SCAN+rVV10 states of a free atom in the DFT code (1 atoms): 36 s on 8 vCPUs (AMD EPYC).", "r²SCAN+rVV10 single point of a clean slab, for its band edges, in the DFT code (48 atoms): 9 s on one H200.", "r²SCAN+rVV10 single points for the adatom's vibrations in the DFT code, 2 runs (49 atoms): 376 to 540 s each on 16 vCPUs (AMD EPYC, Intel Xeon).", "rev-vdW-DF2 scan of a sheet's lattice constant in the DFT code (3 atoms): 22 s on 8 vCPUs (AMD EPYC).", "rev-vdW-DF2 relaxation of a clean slab, 2 runs (48 atoms): 21 to 74 s each on 16 vCPUs (AMD EPYC).", "rev-vdW-DF2 single point of a clean slab, with the search for lower states, in the DFT code (48 atoms): 80 s on 16 vCPUs (AMD EPYC).", "rev-vdW-DF2 states of a free atom in the DFT code (1 atoms): 24 s on 8 vCPUs (AMD EPYC).", "rev-vdW-DF2 points that settle a minimum, and its search for lower states, in the DFT code (49 atoms): 206 s on 16 vCPUs (AMD EPYC).", "rev-vdW-DF2 points that settle a saddle, and its search for lower states, in the DFT code (49 atoms): 302 s on 16 vCPUs (AMD EPYC).", "PBEsol scan of a sheet's lattice constant in the DFT code (3 atoms): 12 s on 8 vCPUs (AMD EPYC).", "PBEsol relaxation of a clean slab, 2 runs (48 atoms): 11 to 49 s each on 16 vCPUs (AMD EPYC).", "PBEsol single point of a clean slab, with the search for lower states, in the DFT code (48 atoms): 58 s on 16 vCPUs (AMD EPYC).", "PBEsol states of a free atom in the DFT code (1 atoms): 11 s on 8 vCPUs (AMD EPYC).", "PBEsol points that settle a minimum, and its search for lower states, in the DFT code (49 atoms): 163 s on 16 vCPUs (AMD EPYC).", "PBEsol points that settle a saddle, and its search for lower states, in the DFT code (49 atoms): 366 s on 16 vCPUs (Intel Xeon).", "HSE06+D3(BJ) single point of a clean slab, with the search for lower states, in the DFT code (48 atoms): 1,281 s on 32 vCPUs (AMD EPYC 9755).", "HSE06+D3(BJ) states of a free atom in the DFT code (1 atoms): 23 s on 8 vCPUs (AMD EPYC).", "HSE06+D3(BJ) single point of a clean slab, for its band edges, in the DFT code (48 atoms): 13 s on one H200.", "HSE06+D3(BJ) single points, with the search for lower states, in the DFT code (49 atoms): 79 s on one H100."]}